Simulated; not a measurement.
{"formula": "Mn2SiO4", "space_group": "Pnma", "property": "the elastic constants, and the bulk, shear and Young's moduli", "method": {"name": "small strains, starting from the crystal as relaxed in LDA", "program": "our DFT code", "run_in": "LDA", "as_run": ["Our DFT code strained the relaxed crystal, in LDA."], "in_general": "The cell is strained slightly along each independent direction, its atoms are relaxed, and the elastic constants are read from the stresses, in the ground state's own method and magnetic order. The moduli are Hill's means for a dense polycrystal at 0 K. They say how a perfect crystal gives at first, and nothing of when it yields or breaks. Our DFT code, VASP or ABINIT gives the forces and stresses, and our own scripts fit the constants to them. Outside our DFT code they also relax the atoms, and they correct VASP's stress for its cutoff."}, "notes": ["Our DFT code strained the relaxed crystal, in LDA."], "values": {"bulk_modulus_in_GPa": 136, "shear_modulus_in_GPa": 46, "Young's_modulus_in_GPa": 125}, "structure": {"cell": {"a": 10.247, "b": 6.122, "c": 4.826}, "sites": [["Mn", "4a", 0, 0, 0], ["Mn", "4c", 0.2169, 0.25, 0.4793], ["Si", "4c", 0.4024, 0.25, 0.926], ["O", "4c", 0.0508, 0.25, 0.712], ["O", "4c", 0.405, 0.25, 0.2608], ["O", "8d", 0.1656, 0.5364, 0.2813]], "relaxed_in": "LDA", "starting_structure": "a measured one from the Crystallography Open Database"}, "notes_on_the_results": {"notes": ["Elastic constants in GPa (atoms relaxed under strains of about 1%, x along a and y in the plane of a and b): C₁₁ = 165, C₁₂ = 97.5, C₁₃ = 95.7, C₂₂ = 222, C₂₃ = 110, C₃₃ = 261, C₄₄ = 41.9, C₅₅ = 48.2, C₆₆ = 33.7.", "A polycrystal, by Hill's mean: bulk modulus 136 GPa, shear modulus 46.3 GPa, Young's modulus 125 GPa, Poisson's ratio 0.35."]}, "run_times": {"this_calculation": ["Our DFT code, LDA relaxation in a fixed cell for the elastic constants, 7 runs (28 atoms, 180 k-points, spin-polarised): from 51 s (3 steps) to 5.4 min (6 steps) on 16 vCPUs, summing to 22 min.", "Our DFT code, LDA single point for the elastic constants (28 atoms, 180 k-points, spin-polarised): 63 s on 16 vCPUs (Intel Xeon).", "Together these used 6.2 vCPU-hours."]}}